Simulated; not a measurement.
{"formula": "Lu2Pt", "space_group": "Pnma", "property": "orbital make-up of the electronic states", "method": {"name": "r²SCAN, with Löwdin's projections of the states", "program": "our DFT code", "known_error": "In our tests on 61 crystals, our DFT code and VASP agreed within 0.05 eV on a centre and 1 point on a share nine times in ten, but another choice of orbitals often changes a share by 10 to 60% of itself, and typically moves a centre by 0.1 eV, or by 0.3 for an early metal's d and 0.7 for a metal's p."}, "notes": ["Our DFT code projects the states on free atoms' orbitals, made orthogonal by Löwdin's method, and our own script averages over energy, so counts and shares are approximate.", "A shell's centre is the mean energy of the middle 80% of its filled states, over all its element's atoms, and its marks are the means around their 10% and 90% points. Its count includes its share of the bonds, so a formally empty shell has one too.", "Energies are from the Fermi level, and states are counted down to −12 eV, or −17 for Lu 5d. A shell may have gaps between its marks, so its centre is a mean and needn't be a level. Weight in a distant band can pull a mark far out, and the centre too.", "Densities of states are of both spins, and are converged to about 5%, except beside narrow peaks and in dips. Those at the Fermi level are averaged over about 0.1 eV, so beside a steep edge they take in its tail.", "The rest of the states lies in shells that aren't named, such as most elements' outer s, or in no orbital, as between the atoms. Most metals' empty p shells aren't projected on, so their neighbours' counts and shares take in part of that weight.", "The d shell of Lu is wide enough to take in part of the neighbours' states, so its weight in the filled states and at the Fermi level can be too high.", "r²SCAN puts Lu's filled 4f levels too high, so their centre is too shallow.", "These states are calculated without spin–orbit coupling, which would split Lu 4f and Pt 5d."], "values": {"filled_shells": {"Lu 5d": {"electrons_per_atom": 2.1, "centre_eV": -2.26, "lower_mark_eV": -4.6, "upper_mark_eV": -0.2}, "Lu 4f": {"electrons_per_atom": 14.0, "centre_eV": -4.98, "lower_mark_eV": -5.2, "upper_mark_eV": -4.8}, "Pt 5d": {"electrons_per_atom": 8.9, "centre_eV": -3.75, "lower_mark_eV": -4.5, "upper_mark_eV": -3.1}}, "states_at_the_fermi_level_per_eV_per_atom": 0.8, "mean_states_per_eV_per_atom_in_ranges_from_the_fermi_level": {"−1.5 to 0 eV": 0.56, "−0.3 to 0 eV": 0.84, "0 to 0.3 eV": 0.81, "0 to 1.5 eV": 0.56}, "shares_at_the_fermi_level_percent": {"Lu 5d": 74, "Pt 5d": 5, "the rest": 20}, "states_at_the_fermi_level_per_eV_per_atom_of_its_element": {"Lu 5d": 0.88, "Lu 4f": 0.003, "Pt 5d": 0.13}}, "structure": {"cell": {"a": 6.954, "b": 4.663, "c": 8.55}, "sites": [["Lu", "4c", 0.0118, 0.25, 0.1687], ["Lu", "4c", 0.1445, 0.25, 0.5781], ["Pt", "4c", 0.2416, 0.25, 0.9035]], "relaxed_in": "r²SCAN", "starting_structure": "a calculated one from the Materials Project"}, "ground_state": {"method": "r²SCAN", "program": "our DFT code", "energy_above_hull_meV_per_atom": 0, "magnetic_order": "none"}, "notes_on_the_results": {"notes": ["Within 1.5 eV of the Fermi level the density of states, per eV and atom and averaged over about 0.1 eV, is highest (1.10) at −0.35 eV. It stays above half of that from −0.72 to +0.42 eV. Within 1.5 eV of the Fermi level it is lowest (0.16) at +1.15 eV."]}, "run_times": {"this_property": ["Our DFT code, r²SCAN single point with density of states (12 atoms, 160 k-points, 1,120-point k-mesh for the density of states): 64 s on 16 vCPUs (AMD EPYC)."]}}